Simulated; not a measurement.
{"formula": "K3B6O10Br", "space_group": "R3m", "property": "the gap in a hybrid whose exact exchange follows the crystal's screening at every distance", "method": {"name": "a range-separated dielectric-dependent hybrid, starting from the crystal as relaxed in r²SCAN", "program": "dft", "run_in": "DD-RSH-CAM with spin–orbit coupling", "in_general": "DD-RSH-CAM (Chen et al., 2018, Phys. Rev. Materials 2, 073803) has full exact exchange at short range, and at long range a share 1/ε∞, by r²SCAN. Elements beyond Ni bring spin–orbit coupling, except beside some lanthanides. Zero-point motion is omitted. On 37 semiconductors without O or Cu, at measured cells, its mean error was 0.16 eV, and plain HSE06's 0.22. Many oxides' gaps are 0.5 to 1 eV too wide. The DFT code gives the permittivity, the screening and the levels. Our own scripts fit the range, and find the band edges, taking levels between the k-mesh's points from a like hybrid of shorter range."}, "notes": ["The DFT code calculated the crystal as relaxed in r²SCAN, with no atom moved, and made its orbitals self-consistent in the dielectric-dependent hybrid DD-RSH-CAM. Here its share of exact exchange falls from 100% at short range to 40.1% at long range, and the rest is PBE's. The share is half way down when two electrons are 0.34 Å apart."], "values": {"band_gap_by_DD-RSH-CAM_in_eV": 8.7, "excess_of_the_least_direct_gap_over_the_band_gap_by_DD-RSH-CAM_in_eV": 0, "electronic_permittivity_by_r²SCAN": 2.49, "inverse_range_of_the_screening_in_Å⁻¹": 1.4}, "structure": {"cell": {"a": 10.114, "c": 8.859}, "sites": [["K", "9b", 0.1527, 0.8473, 0], ["B", "9b", 0.1501, 0.8499, 0.5538], ["B", "9b", 0.2461, 0.7539, 0.3359], ["O", "3a", 0, 0, 0.6624], ["O", "9b", 0.2222, 0.7778, 0.4928], ["O", "18c", 0.1002, 0.4328, 0.2572], ["Br", "3a", 0, 0, 0.2205]], "relaxed_in": "r²SCAN", "starting_structure": "a measured one from the Crystallography Open Database"}, "notes_on_the_results": {"notes": ["The share at long range is the inverse of the electronic permittivity, which by perturbation theory in r²SCAN is 2.49, the mean of the principal values 2.40, 2.54 and 2.54.", "The inverse range, μ = 1.40 Å⁻¹, is fitted to the screening, as calculated at 1102 wavevectors in the random-phase approximation on r²SCAN's bands.", "Band gap in DD-RSH-CAM, with spin–orbit coupling: 8.70 eV, direct, at Γ. Without the coupling the band gap is 8.84 eV."]}, "run_times": {"this_calculation": ["r²SCAN DFPT permittivity and Born charges with their ground state (20 atoms, 54 k-points, further k-points of its own for the field's response): 7 s on 16 vCPUs (AMD EPYC).", "RPA@r²SCAN dielectric matrix at one q-point with its ground state (20 atoms, 4 k-points, 1,091 empty bands, 150 eV screening cutoff): 12 s on 16 vCPUs (AMD EPYC).", "DD-RSH-CAM single point (20 atoms, 3×3×3 k-mesh): 44 s on 16 vCPUs (Intel Xeon).", "DD-RSH-CAM's screened stand-in single point with band energies (20 atoms, 3×3×3 k-mesh, bands at 3 k-points): 30 s on 16 vCPUs (AMD EPYC).", "r²SCAN+SOC single point with band energies (20 atoms, 3×3×3 k-mesh, with a search for the band edges over many further k-points): 11 s on 16 vCPUs (AMD EPYC).", "DD-RSH-CAM+SOC single point (20 atoms, 3×3×3 k-mesh): 1.9 min on 16 vCPUs (AMD EPYC).", "DD-RSH-CAM's screened stand-in+SOC single point with band energies (20 atoms, 3×3×3 k-mesh, bands at 1 k-point): 2.1 min on 16 vCPUs (AMD EPYC).", "Together these used 92 vCPU-minutes."]}}